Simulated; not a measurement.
{"formula": "KNaS", "space_group": "Pnma", "property": "point defect", "of": {"defect": "Ba on K's site"}, "method": {"name": "DD-RSH-CAM supercell at one k-point, with the atoms held where r²SCAN left them after a search in PBEsol, and corrected for its size", "program": "VASP 6.6.1, with our DFT code for the band gap and the permittivities, and pydefect 0.10.1 for the correction", "known_error": "Seventeen donors' levels were 0.19 eV from measured ones on average, but the six deeper than 0.1 eV were 0.4 off and the worst 1.7."}, "notes": ["Charges from +1 to −1 were calculated, in a supercell of 48 atoms whose images lie 11.4 Å apart. There, at one mean-value k-point, away from Γ, VASP relaxed ten defect structures with PBEsol, and then, with r²SCAN, the best at each charge that the defect held. A relaxation stops, often at its first step in the second functional, once it is predicted to gain under 4 meV more in the first or 8 meV in the second, and that gain is counted. One that runs out of steps may have up to 50 meV left. The size correction (after Kumagai and Oba) uses a static permittivity of 7.4 to 8.1 by axis.", "Only the nearest neighbours are listed, so longer bonds may be left out.", "A shallow level's depth isn't the hybrid's own, since the model takes its mass and permittivity from the study in r²SCAN.", "The remaining notes are on the crystal's structure and ground state.", "The gap in r²SCAN is typically 20 to 30% too narrow, by our tests."], "caution": "Some of these results are doubtful; see the notes after them.", "values": {"host_band_gap_eV": 4.89, "stable_charges": [1, 0], "further_charges_may_be_stable": true, "transition_levels": [{"charges": "+1/0", "above_valence_band_eV": 4.81, "below_conduction_band_eV": 0.07, "kind": "shallow donor"}]}, "structure": {"cell": {"a": 7.783, "b": 4.632, "c": 8.297}, "sites": [["K", "4c", 0.0121, 0.25, 0.1845], ["Na", "4c", 0.146, 0.25, 0.5757], ["S", "4c", 0.282, 0.25, 0.8953]], "relaxed_in": "r²SCAN", "starting_structure": "a calculated one from the Materials Project"}, "ground_state": {"method": "r²SCAN", "program": "our DFT code", "energy_above_hull_meV_per_atom": 0, "magnetic_order": "none"}, "notes_on_the_results": {"notes": ["VASP then ran DD-RSH-CAM on two of the defect's structures and on the perfect cell, with the atoms held. Those are the states that were stable in r²SCAN or might become so, and the hybrid hasn't tested any other charge. The valence-band top is the perfect cell's highest level, moved by r²SCAN's step from its k-point to the true top, and the gap of 4.9 eV is DD-RSH-CAM's by our DFT code. DD-RSH-CAM's share of exact exchange falls from 100% at short range to 30% at long range, which is the inverse of the crystal's electronic permittivity, and is half way between at 0.4 Å.", "As the Fermi level rises through the gap, the defect's charge goes from +1 to 0. (+1/0) is shallow: no deeper state of its electron was found, and a hydrogen-like model with a calculated band mass of 0.32 free-electron masses binds it by roughly 0.073 eV. No negative state was found to be stable in the gap.", "Counting from the valence-band top, the study from r²SCAN's energies, in HSE06's gap of 3.6 eV, has (+1/0) shallow, about 0.073 eV from the conduction-band bottom by a hydrogen-like model.", "At a charge of +1, it has 5 S at 3.14 to 3.25 Å, 6 Na at 3.38 to 3.75 Å and 2 K at 3.94 to 3.97 Å, where K had 5 S at 3.19 to 3.32 Å, 6 Na at 3.29 to 3.64 Å and 2 K at 3.84 Å.", "In DD-RSH-CAM some of the charge is in a band at a charge of 0, so that state is left out.", "At a charge of −1 the extra electrons spread widely from each of the search's usual starting structures that settled in PBEsol, whose conduction band lies too low. So four distorted starting structures were relaxed again at a k-point where that band lies 0.77 eV higher. None gave a settled structure with those electrons localised in the gap. A DX centre isn't ruled out.", "These further numbers aren't settled. A state at a charge of 0 isn't counted, since some of the charge is in a band. If it is counted, then by DD-RSH-CAM's own states, at +1 and 0, (+1/0) lies 0.08 eV below the conduction-band bottom. The energy of so spread an electron depends on the cell. At its one k-point, the perfect crystal's lowest empty level lies 0.69 eV above the conduction-band bottom, and the electron gains up to 0.50 eV by exchange with itself."]}, "run_times": {"this_property": ["Our DFT code, r²SCAN DFPT permittivity and Born charges with their ground state (12 atoms, 45 k-points, further k-points of its own for the field's response): 12 s on 16 vCPUs (AMD EPYC).", "Our DFT code, RPA@r²SCAN dielectric matrix at one q-point with its ground state (12 atoms, 2 k-points, 1,248 empty bands, 150 eV screening cutoff): 36 s on 16 vCPUs (Intel Xeon).", "Our DFT code, DD-RSH-CAM single point (12 atoms, 16 k-points): 50 s on 16 vCPUs (Intel Xeon).", "Our DFT code, r²SCAN single point (12 atoms, 45 k-points): 6 s on 4 vCPUs (Intel Xeon Platinum 8488C).", "Our DFT code, HSE06 single point (12 atoms, 16 k-points): 25 s on 16 vCPUs (Intel Xeon).", "Our DFT code, r²SCAN single point with band energies (12 atoms, 72 k-points, bands at 4 k-points): 12 s on 4 vCPUs (Intel Xeon).", "Our DFT code, r²SCAN DFPT Γ-point phonons, permittivity and Born charges with their ground state (12 atoms, 45 k-points, further k-points of its own for the field's response): 42 s on 4 vCPUs (AMD EPYC 9R45).", "pydefect, finite-size charge corrections, 10 runs: 2 to 3 s each on 4 vCPUs (AMD EPYC), summing to 24 s.", "Its runs, timed or not, include those on the perfect crystal, and the semilocal search for the defect's structures."]}}